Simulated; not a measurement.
{"what": "Modifying a surface, as before an etch: added Br, on bare GaAs(110)", "coverage": "2 Br atoms in the cell, which is 1.5 per nm², or 1/3 for each (1×1) cell of the unreconstructed face", "series": "The coverage changes, through 2, 4, 6, 8, 12, 16, 18 and 24 in the cell.", "method": "Plane-wave PAW DFT in our DFT code, with a smooth cutoff centred on 570 eV, a Γ-centred 3×3 mesh, a dipole correction, and Gaussian smearing of 0.02 eV, extrapolated to zero. Slabs and gases were relaxed in r²SCAN+rVV10. RPBE, rev-vdW-DF2 and HSE06 are single points on the r²SCAN+rVV10 structures and lattice, and of those only rev-vdW-DF2 has dispersion. The cell keeps the untreated lattice, so a modified layer can be strained. Energies have no zero-point, thermal or spin–orbit terms, and none is a barrier. Each slab's energy had a search for lower electronic states, spin-polarised ones included (a lighter one in HSE06). Each gas is the lowest of a few shapes, in each functional's own lowest spin, which needn't be the measured ground state.", "starting_surface": "Ga₃₀As₃₀, over 135.3 Å². The slab was cut from the bulk crystal, with 5 atomic layers and a bare, relaxed back. The lowest 2 are held.", "search": "Basin hopping with short anneals, on the learned potentials PET-MAD-XS and PET-MAD-S (1.6), which have no spin, tried 5,065 structures, with the added atoms on the surface, in its bonds and beneath it. The lowest structures on like materials, at a neighbouring coverage (after a further search) and with other added elements were also tried here, first on a learned potential. The surface's own atoms could move, but none was added or lost. A structure didn't count if a molecule had come off, if two like added atoms had bonded, if one lay among the held atoms, or if it stood over 6 Å above the starting top. DFT calculated 10 of them and relaxed 4, with PET-MAD-S choosing the optimiser's steps. The lowest in this cell needn't be the real surface's form, nor one that it can reach.", "known_errors": "This kind's check against measurements passed for structures, and missed for energies and levels. In r²SCAN+rVV10, 25 bond lengths of adatoms on metals, Si and Ge were off by a mean 1.3% (0.03 Å), and the commonest site was right in all 30 layers, though for I on Ni(100) the lowest structure was a rebuilt one, and not the measured overlayer. It overbound H, O, Cl and I on metals by a mean 12% of the bond to the free atom (0.41 eV in 14 cases, against a mark of 8%), and by 28% in the four with a halogen. On those 14, rev-vdW-DF2 erred by 12% and RPBE by 5%. They take the lowest calculated coverage, which can be below the measured one. In r²SCAN+rVV10, eight changes of a work function, ionisation energy or electron affinity were off by a mean 38% (0.51 eV, against a mark of 25%), and 11 of 12 measured signs were right. The largest error was 87% (2.6 eV), for O on diamond, where the search found a rebuilt layer that the real surface needn't have. No binding energy was checked on a semiconductor. Against nine measured enthalpies of reactions among main-group gases, the bare electronic energies were off by a mean 2% (0.16 eV) in r²SCAN+rVV10, 8% in RPBE, 5% in rev-vdW-DF2 and 2% in HSE06. Against four of tungsten's fluorides, which also lack spin–orbit coupling, r²SCAN+rVV10 overbound by a mean 7% (0.9 eV). Removal energies haven't been checked against measurements, and aren't etch rates. They can jump by several eV between coverages, with how well the hole heals. Of about 1,600 whose remaining atoms another calculation also reached, a fifth were over 10% lower with the rest in its lowest known form. RPBE's removal energies can be far below the others'. In one test each on Si, TiN and HfO₂, relaxing the slabs in RPBE at its own volume raised them by 1, 5 and 19% (up to 0.65 eV), which closed under a fifth of that difference. A second search, twice as hard and from another seed, ended over 0.05 eV a cell above or below the first in 3 of 78 plain overlayers, and in 33 of 76 rebuilt layers. Those 33 differed by a median 3% of the mean reaction energy (0.04 eV), and four by over 10%. On the same structures and one k-point, VASP differed from our DFT code by a mean 0.7% in both 173 reaction energies (0.01 eV) and 100 removal energies (0.03 eV).", "lowest_structure_in_r²SCAN+rVV10": "The added atoms lie on the surface, and break none of its back bonds.", "reaction_energies_eV (negative is downhill)": [{"reaction": "1/2 Br₂(g) → Br(surface)", "mean_from_the_starting_surface": {"r²SCAN+rVV10": -1.47, "RPBE": -1.0, "rev-vdW-DF2": -1.33, "HSE06": -1.23}, "methods_on_its_sign": "they agree"}, {"reaction": "Br(g) → Br(surface)", "mean_from_the_starting_surface": {"r²SCAN+rVV10": -2.64, "RPBE": -2.12, "rev-vdW-DF2": -2.57, "HSE06": -2.36}, "methods_on_its_sign": "they agree"}, {"reaction": "HBr(g) → Br(surface) + 1/2 H₂(g)", "mean_from_the_starting_surface": {"r²SCAN+rVV10": -0.95, "RPBE": -0.53, "rev-vdW-DF2": -0.89, "HSE06": -0.68}, "methods_on_its_sign": "they agree"}], "taking_off_an_atom": {"about": "The energy to take one atom of the surface into the gas, alone or with ligands from within 5 Å. PET-MAD-S ranked up to 12 unlike atoms that have enough within that reach, mostly with only their own and the nearest others, and DFT relaxed what the easiest of those left behind. That had no further search, so each value is an upper bound on its reaction's energy in this cell. A lone atom was taken from a modified site. Bonds and moves are net changes, since a like atom can drop into the hole. Only these products were tried.", "from_this_surface": [{"leaves_as": "GaBr(g)", "its_unpaired_electrons_in_r²SCAN+rVV10": 0, "energy_eV": {"r²SCAN+rVV10": 2.4, "RPBE": 0.9, "rev-vdW-DF2": 1.68, "HSE06": 1.85}, "methods_on_the_sign": "they agree", "bonds_cut": {"As–Ga": 3, "As–Br": 1}, "net_bonds_gained_by_the_rest": {"As–As": 2, "As–Ga": -1}, "its_ligands": "It had none of its 1 ligand, and took 1 from other atoms.", "atoms_tried": 8, "largest_move_of_the_rest_Å": 1.72}], "from_the_starting_surface": [{"leaves_as": "Ga(g)", "its_unpaired_electrons_in_r²SCAN+rVV10": 1, "energy_eV": {"r²SCAN+rVV10": 5.01, "RPBE": 3.89, "rev-vdW-DF2": 4.36, "HSE06": 4.7}, "methods_on_the_sign": "they agree", "bonds_cut": {"As–Ga": 3}, "net_bonds_gained_by_the_rest": {"As–As": 1}, "atoms_tried": 2, "largest_move_of_the_rest_Å": 1.27}]}, "the_modified_layer": {"about": "All in r²SCAN+rVV10, as means over each group. For the surface's own atoms, two numbers are the values before and after the modification. Bonds are judged by distance. A back bond joins two of the starting surface's atoms, other than H and terminal groups, and counts as broken once it's 25% longer or another atom has gone into it. ICOHP (more negative for a stronger covalent bond, and not a bond energy) and the bond order ICOBI come from our DFT code's own, still provisional projection, and compare only between bonds of the same elements. Bader's charges are left out where their basins are in doubt. Löwdin's depend on the projection, and show only trends.", "added_atoms": [{"atoms": "1 Br, bonded to 1 As", "height_over_those_Å": 1.71, "Bader_charge_e": -0.37, "Löwdin_charge_e": -0.14, "Br–As": {"length_Å": 2.363, "ICOHP_eV": -4.65, "ICOBI": 0.86}}, {"atoms": "1 Br, bonded to 1 Ga", "height_over_those_Å": 1.95, "Bader_charge_e": -0.55, "Löwdin_charge_e": -0.22, "Br–Ga": {"length_Å": 2.327, "ICOHP_eV": -6.05, "ICOBI": 0.91}}], "lowest_and_highest_added_atom_over_the_starting_top_Å": [1.29, 1.74], "mean_distance_to_the_nearest_like_added_atom_Å": {"Br": 4.65}, "the_surface's_atoms": [{"atoms": "1 As, bonded to 1 Br of the added atoms", "rise_Å": -0.42, "Bader_charge_e": [-0.63, -0.21], "change_of_Löwdin_charge_e": 0.35, "back_bonds_an_atom": {"before": 3.0, "kept": 3.0}, "kept_back_bonds": {"to": "Ga", "length_Å": [2.435, 2.487], "ICOHP_eV": [-5.25, -4.69], "ICOBI": [0.933, 0.755]}}, {"atoms": "1 Ga, bonded to 1 Br of the added atoms", "rise_Å": 0.46, "Bader_charge_e": [0.68, 0.91], "change_of_Löwdin_charge_e": -0.05, "back_bonds_an_atom": {"before": 3.0, "kept": 3.0}, "kept_back_bonds": {"to": "As", "length_Å": [2.416, 2.478], "ICOHP_eV": [-5.45, -4.74], "ICOBI": [0.938, 0.766]}}], "broken_back_bonds_in_the_cell": 0}, "levels_eV": {"about": "The edges are the highest filled and lowest empty levels on the mesh, from the vacuum over the top face. The whole slab's are often states of its untreated back, so the upper half's take only levels with a third or more of their weight above about the starting slab's middle, and can jump by 1 eV or more as a level crosses that share. They are a thin slab's, which may be surface states, and aren't the bulk's ionisation energy or electron affinity.", "edges": {"r²SCAN+rVV10": {"before": {"whole_slab": [-5.17, -4.08], "upper_half": [-5.17, -4.08]}, "after": {"whole_slab": [-5.56, -4.4], "upper_half": [-5.56, -4.4]}}, "HSE06": {"before": {"whole_slab": [-5.33, -3.91], "upper_half": [-5.33, -3.91]}, "after": {"whole_slab": [-5.73, -4.24], "upper_half": [-5.73, -4.24]}}}, "rise_of_the_vacuum_level_over_the_held_atoms'_potential": {"r²SCAN+rVV10": 0.38, "RPBE": 0.39, "rev-vdW-DF2": 0.38, "HSE06": 0.4}}, "other_structures": {"others_that_r²SCAN+rVV10_relaxed_to_within_0.01_to_0.2_eV_a_cell": 0, "some_with_other_sites_or_bonds (which needn't be the next lowest)": [{"r²SCAN+rVV10_energy_above_this_one_eV_a_cell": 0.34, "added_atoms": "1 Br bonded to 1 Ga; 1 Br bonded to 3 Ga. Broken bonds of the surface's own: 1. New ones: 1."}]}, "structure": {"about": "Relaxed in r²SCAN+rVV10, in Cartesian Å, and without its 36 deepest atoms.", "cell": [[11.98, 0.0, 0.0], [0.0, 11.295, 0.0], [0.0, 0.0, 28.0]], "added": ["Br 0.04 10.10 12.20", "Br 2.14 2.94 11.75"], "others": ["As 6.03 1.64 10.51", "As 9.95 1.66 10.50", "As 2.01 7.23 10.49", "As 9.97 7.21 10.48", "As 5.99 7.20 10.46", "Ga 11.74 0.05 10.25", "As 1.96 1.32 10.04", "Ga 8.01 0.41 9.83", "Ga 0.01 6.04 9.83", "Ga 3.98 6.02 9.80", "Ga 4.19 0.33 9.79", "Ga 7.99 6.03 9.78", "Ga 1.96 8.44 8.35", "Ga 10.01 8.43 8.33", "Ga 6.01 8.42 8.31", "Ga 9.98 2.75 8.31", "Ga 5.99 2.78 8.29", "As 11.98 9.90 8.27", "As 8.00 9.86 8.26", "As 11.96 4.22 8.23", "As 8.00 4.19 8.21", "As 4.00 9.83 8.21", "As 4.00 4.21 8.21", "Ga 1.98 2.86 8.12"]}, "run_times": ["r²SCAN+rVV10 relaxation of the starting surface in our DFT code, with other functionals' single points (60 atoms): 781 s on 16 vCPUs (AMD EPYC).", "r²SCAN+rVV10 relaxations of a gas in our DFT code, with other functionals' single points, 6 runs (1 to 2 atoms): 29 to 657 s each on 8 vCPUs (AMD EPYC, Intel Xeon).", "relaxations with the treatment undone, on the learned potential PET-MAD-S (1.6): 41 s on 16 vCPUs (AMD EPYC 9755).", "r²SCAN+rVV10 relaxations of the surfaces that products leave behind, in our DFT code, with other functionals' single points, 2 runs (59 to 60 atoms): 2,454 to 3,148 s each on 16 vCPUs (AMD EPYC, AMD EPYC 9755).", "HSE06 single points in our DFT code, from r²SCAN+rVV10's states (60 atoms): 89 s on one H200.", "basin hopping on the learned potentials PET-MAD-XS and PET-MAD-S (1.6), 3 runs (62 atoms): 752 to 916 s each on 16 vCPUs (AMD EPYC).", "r²SCAN+rVV10 relaxations of a coverage's candidates in our DFT code, with other functionals' single points (62 atoms): 2,614 s on 16 vCPUs (AMD EPYC).", "relaxations with a learned potential, and not DFT, 3 runs (62 atoms): 1 s each on one shared H100.", "HSE06 single points in our DFT code, from r²SCAN+rVV10's states (62 atoms): 93 s on one H100."]}